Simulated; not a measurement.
{"formula": "Gd2O3", "space_group": "Ia-3", "property": "relaxed structure and ground state", "method": {"name": "LAK", "program": "VASP 6.6.1", "in_general": "The crystal is relaxed with density functional theory in VASP, a plane-wave PAW code, using LAK, a meta-GGA functional, with spin. DFT starts from a learned potential's guess (PET-MAD or PET-OMat) where that lies near the starting structure, and from the starting structure too where the guess goes far. A few collinear magnetic orders are tried wherever a moment survives, and the relaxation keeps the starting symmetry unless such an order lowers it. All this is at 0 K, for perfectly ordered crystals, without zero-point energy, spin–orbit coupling, a Hubbard U or long-range dispersion forces. VASP gives the energies, forces and stresses, and our own optimiser moves the atoms and the cell, with the stress corrected for the finite cutoff."}, "values": {"volume_Å3_per_atom": 16.2, "density_g_per_cm3": 7.43, "formation_energy_eV_per_atom": -3.708, "band_gap_eV": 3.98, "least_direct_gap_eV": 3.99, "magnetic_order": "ferrimagnetic", "net_spin_moment_μB_per_formula_unit": 0.0, "largest_atomic_spin_moment_μB": 6.92}, "structure": {"cell": {"a": 10.903}, "sites": [["Gd", "8a", 0, 0, 0], ["Gd", "24d", 0.2807, 0, 0.25], ["O", "48e", 0.0993, 0.1409, 0.6292]], "relaxed_in": "LAK", "starting_structure": "a measured one from the Crystallography Open Database", "before_relaxation": {"space_group": "Ia-3", "cell": {"a": 10.811}, "sites": [["Gd", "8a", 0, 0, 0], ["Gd", "24d", 0.2793, 0, 0.25], ["O", "48e", 0.0986, 0.139, 0.624]]}}, "measured": ["Measured at 293 K: a = 10.811 Å (Delacotte et al., Chemistry of Materials, 2022; COD 4004084). The relaxed volume is 2.6% larger. In the measured cell, the relaxed fractional coordinates put every atom within 0.06 Å of its measured place."], "notes_on_the_results": {"notes": ["Relaxed Gd₂O₃: space group Ia-3, 40 atoms in the primitive cell, 16.20 Å³ per atom, 7.43 g/cm³", "Neighbours: Gd1 has 6 O at 2.35 Å [GdO₆ octahedron, angles 79 to 101°]. Gd2 has 6 O (2 at 2.30, 2 at 2.33 and 2 at 2.41 Å). O has 4 Gd at 2.30 to 2.41 Å. The shortest Gd–Gd distance is 3.63 Å.", "Formation energy: −3.708 eV per atom, from ferromagnetic hcp Gd (space group P6_3/mmc) and O₂ molecules.", "Magnetism: ferrimagnetic, with no net moment. Its opposed Gd moments are equal, as in an antiferromagnet, and it counts as ferrimagnetic only because no symmetry relates their sites. Spins are opposed in 2/3 of the Gd1–Gd2 pairs at 3.63 Å and in 2/3 of the Gd2–Gd2 pairs at 3.64 Å. The moments within atomic spheres, whose radii are about 0.4 of each atom's shortest bond and so grow with it, are Gd1 6.92; Gd2 6.91 and −6.91 μB.", "This is the lowest state found from six collinear starts. On the structure relaxed from parallel spins, rougher runs with fewer k-points give the states these energies in meV per Gd, by the share of Gd1–Gd2 pairs that are opposed: this order (2/3 at 3.63 Å), −3.9; 5/6 at 3.63 Å, −3.7; half at 3.63 Å, −3.6; 1/3 at 3.63 Å, −3.0; all at 3.63 Å, −2.7; parallel, 0. With the full k-points, and relaxed only where that promised a gain, this state lies 4.0 meV per Gd below parallel spins. Relaxing this order promised next to no gain, so its structure is the one to which the parallel start relaxed.", "Band gap (LAK): 3.98 eV, indirect, from a point near k = (0.4, 0, 0) to Γ. At their nearest, the two edges' k-points lie 0.23 Å⁻¹ apart. Both edges belong to the spin of the positive moments. The least direct gap within one spin is 3.99 eV, at Γ. Here k is in the reciprocal axes of the conventional cell."]}, "run_times": {"this_calculation": ["The learned potential PET-OMat, first guess at the structure, which DFT may not use (40 atoms): 10 s on 4 vCPUs (AMD EPYC).", "VASP, LAK single point, 3 runs (40 atoms, 2×2×2 k-mesh, spin-polarised, light settings): 39 to 43 min each on 4 vCPUs (AMD EPYC), summing to 2.0 h.", "VASP, LAK single point, 7 runs (spin-polarised): from 13 min (40 atoms, 2×2×2 k-mesh, light settings) to 82 min (80 atoms, 4 k-points, light settings) on 16 vCPUs, summing to 5.0 h.", "The learned potential PET-OMat, finite-difference Hessian to precondition DFT's relaxation (40 atoms): 8 s on 4 vCPUs (Intel Xeon).", "VASP, LAK relaxation (40 atoms, 2×2×2 k-mesh, spin-polarised, 4 steps): 44 min on 16 vCPUs (AMD EPYC).", "VASP, LAK single point with band energies (40 atoms, 32 k-points, bands at 98 k-points, spin-polarised): 2.0 h on 32 vCPUs (Intel Xeon).", "Together these used 162 vCPU-hours."]}}